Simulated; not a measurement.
{"material": "P-31c Ti₆O(0001) on Fm-3m Pt(111)", "family": "joints between two conductors", "design": {"substrate": "Pt", "film": "Ti6O", "fit": 1}, "method": "One abrupt interface between two stoichiometric slabs in vacuum, at 0 K, with the film strained to the substrate. Indices are on the axes of each space group's standard setting. Each crystal was relaxed beforehand in r²SCAN+rVV10 in VASP. The learned potential PET-MAD ranked its faces and endings, and with D3 chose the arrangement, and but for magnetic metals and some other magnets set the film's thinning and inner displacements and each slab's far face, which DFT holds as they are. r²SCAN+rVV10 in our DFT code (PAW, 480 eV, dipole correction) relaxed up to 6 Å on each side of the interface, and the same atoms of each slab alone, for up to three pairs of endings. The values are those of the pair with the highest work of separation less the cost of its two cuts, which is the potential's less what the bare slabs gain in DFT.", "check_against_measurements": {"summary": "The works were compared with published values for 30 pairs. The 6 pairs of solid elements, whose values rest on estimated surface energies, were 0.27 J/m² off (root mean square), but the 24 of a metal on a carbide, nitride or boride, mostly measured as liquid drops and then raised by 28% (the median by which the solid metals' calculated surface energies exceed their liquids' measured surface tensions), were 1.3 J/m² too high on average, and their differences hardly beat predicting none (1.15 against 1.26 J/m²). The work functions of 41 faces, nearly all of elements, were 0.31 eV off, and 0.11 eV too low on average. Works between other compounds, and the distance, are unchecked. About a fifth of the library was added after this comparison: most of its magnets, ordered alloys and semimetals, every crystal of over 24 atoms, and those with Pr, Nd or a noble gas.", "properties": {"work of separation": {"bar": "missed, with an error in a change of 1.18 J/m², against a bar of 0.45 and 1.44 for predicting no change", "least_change_taken_as_resolved": "1.45 J/m²"}, "contact potential": {"bar": "missed, with an error in a change of 0.41 eV, against a bar of 0.30 and 0.82 for predicting no change", "least_change_taken_as_resolved": "0.45 eV"}}}, "warnings": ["Nothing tests how far the two crystals would react in time, or whether this interface could be grown. Other faces, endings or oxygen contents can give very different values."], "substrate": {"formula": "Pt", "space_group": "Fm-3m", "lattice_lengths_A": [3.935, 3.935, 3.935], "face": "(111)", "cells_in_the_ending": 1, "outer_planes_before_relaxing": "Pt, Pt at 2.3 Å", "bare_work_function_eV": 5.85}, "film": {"formula": "Ti6O", "space_group": "P-31c", "lattice_lengths_A": [5.097, 5.097, 9.437], "face": "(0001)", "cells_in_the_ending": 1, "outer_planes_before_relaxing": "Ti₃, Ti₃ at 2.2 Å", "on_the_relaxed_bare_face": "each element's outermost atom lies at a depth of 0.0 Å for Ti and 3.5 Å for O", "note": "The lattice lengths are the unstrained crystal's, and the bare levels the strained film's.", "bare_work_function_eV": 4.77}, "fit": "4 cells of Ti₆O(0001) on 13 of Pt(111), with [2-1-10] along [3-41], in 87.2 Å² and 162 atoms; the film is strained by −1.6% and −1.6% in the plane and +0.8% along its normal", "values": {"work_of_separation_J_per_m2": 6.45, "shortest_distance_across_A": 2.38, "contact_potential_eV": -1.08}, "standard_errors": {}, "definitions": {"work_of_separation_J_per_m2": "The energy to part the interface into two relaxed slabs, with the film still strained.", "shortest_distance_across_A": "The shortest distance between an atom of the substrate and one of the film.", "contact_potential_eV": "The film's work function less the substrate's, on the bare faces that join."}, "search": ["the learned potential PET-MAD, with D3's dispersion, relaxed 48 placings of 2 pairs of endings, and has a work of separation of 6.57 J/m² for this one", "Ti₆O ends, before relaxing and in one cell of its face, in Ti₃, Ti₃ at 2.2 Å"], "other_endings": [], "bonding": "shortest distance across 2.38 Å (Ti–Pt, the film's atom first); contacts within 1.17 times their covalent radii and 0.7 Å of both atoms' shortest: Ti–Pt 35.6 per nm² at 2.38–3.08 Å", "structure": {"cell_A": [[-2.783, 9.64, 0.0], [-6.957, -7.23, 0.0], [0.0, 0.0, 40.32]], "symbols": "Pt Pt Pt Pt Pt Pt Pt Pt Pt Pt Pt Pt Pt Pt Pt Pt Pt Pt Pt Pt Pt Pt Pt Pt Pt Pt Pt Pt Pt Pt Pt Pt Pt Pt Pt Pt Pt Pt Pt Pt Pt Pt Pt Pt Pt Pt Pt Pt Pt Pt Pt Pt Pt Pt Pt Pt Pt Pt Pt Pt Pt Pt Pt Pt Pt Pt Pt Pt Pt Pt Pt Pt Pt Pt Pt Pt Pt Pt O Ti Ti Ti Ti Ti Ti O Ti Ti Ti Ti Ti Ti O Ti Ti Ti Ti Ti Ti O Ti Ti Ti Ti Ti Ti O Ti Ti Ti Ti Ti Ti O Ti Ti Ti Ti Ti Ti O Ti Ti Ti Ti Ti Ti O Ti Ti Ti Ti Ti Ti O Ti Ti Ti Ti Ti Ti O Ti Ti Ti Ti Ti Ti O Ti Ti Ti Ti Ti Ti O Ti Ti Ti Ti Ti Ti", "substrate_atoms": 78, "positions_from_the_learned_potential_A": [[-4.17, -4.01, 7.0], [-5.56, -3.21, 9.29], [-5.57, 4.82, 11.55], [-4.16, -4.01, 13.81], [-5.58, -3.18, 16.11], [-5.83, -4.56, 18.48], [-5.56, -1.6, 7.0], [-6.96, -0.8, 9.29], [-4.17, -2.41, 11.55], [-5.56, -1.61, 13.8], [-6.94, -0.8, 16.06], [-7.4, -2.26, 18.39], [-6.96, 0.81, 7.0], [-8.35, 1.61, 9.29], [-5.57, 0.0, 11.55], [-6.95, 0.81, 13.8], [-8.34, 1.68, 16.07], [-7.96, 0.37, 18.42], [-2.78, -1.6, 7.0], [-4.17, -0.8, 9.29], [-4.17, 7.23, 11.55], [-2.76, -1.62, 13.79], [-4.1, -0.84, 16.06], [-4.02, -2.64, 18.53], [-4.17, 0.81, 7.0], [-5.56, 1.61, 9.29], [-2.78, 0.0, 11.55], [-4.17, 0.8, 13.8], [-5.58, 1.57, 16.13], [-5.41, -0.46, 18.39], [-5.56, 3.22, 7.0], [-6.96, 4.02, 9.29], [-4.17, 2.41, 11.55], [-5.57, 3.21, 13.81], [-6.98, 4.06, 16.11], [-6.86, 2.71, 18.57], [-1.39, 0.81, 7.0], [-2.78, 1.61, 9.29], [-0.0, 0.0, 11.55], [-1.39, 0.8, 13.8], [-2.79, 1.56, 16.11], [-2.66, -0.19, 18.54], [-2.78, 3.22, 7.0], [-4.17, 4.02, 9.29], [-1.39, 2.41, 11.55], [-2.79, 3.2, 13.8], [-4.18, 3.97, 16.11], [-4.28, 2.08, 18.49], [-4.17, 5.63, 7.0], [-5.56, 6.43, 9.29], [-2.78, 4.82, 11.55], [-4.16, 5.61, 13.81], [-5.5, 6.43, 16.11], [-5.52, 4.84, 18.38], [-8.35, 3.22, 7.0], [-6.96, -5.62, 9.29], [-6.96, 2.41, 11.55], [-8.34, 3.23, 13.8], [-6.98, -5.59, 16.11], [-6.86, -7.06, 18.54], [-6.96, -4.01, 7.0], [-1.39, 4.02, 9.29], [-5.57, -4.82, 11.55], [-6.96, -4.01, 13.8], [-1.44, 3.98, 16.07], [-1.6, 2.4, 18.54], [-8.35, -1.6, 7.0], [-2.78, 6.43, 9.29], [-6.96, -2.41, 11.55], [-8.35, -1.61, 13.8], [-2.72, 6.43, 16.12], [-3.01, 4.78, 18.55], [-2.78, 8.04, 7.0], [-1.39, -0.8, 9.29], [-8.35, 0.0, 11.55], [-2.77, 8.03, 13.8], [-1.34, -0.8, 16.11], [-3.82, 7.29, 18.48], [-3.26, 7.2, 33.32], [-9.09, 1.14, 32.29], [-2.8, 5.64, 32.3], [-2.06, -2.05, 32.3], [-3.71, -1.63, 30.05], [-3.02, 1.16, 30.05], [-0.95, -0.83, 30.06], [-2.56, -0.43, 28.83], [-2.1, -2.03, 27.58], [-1.41, 0.76, 27.58], [-4.17, -0.03, 27.59], [-0.92, -0.85, 25.32], [-4.4, 6.0, 25.32], [-8.6, -0.44, 25.31], [-3.26, 7.19, 24.09], [-9.06, 1.1, 22.85], [-2.82, 5.58, 22.87], [-2.1, -2.04, 22.89], [-3.74, -1.45, 20.64], [-3.0, 1.29, 20.6], [-1.02, -0.87, 20.6], [-1.87, 2.38, 33.32], [-7.69, -3.68, 32.29], [-1.41, 0.82, 32.3], [-3.45, 2.77, 32.3], [-5.11, 3.19, 30.05], [-4.41, 5.98, 30.05], [-2.34, 3.99, 30.06], [-3.95, 4.39, 28.83], [-3.49, 2.79, 27.58], [-2.8, 5.58, 27.58], [-5.56, 4.79, 27.59], [-2.32, 3.97, 25.32], [-3.01, 1.18, 25.31], [-7.21, -5.25, 25.32], [-1.85, 2.38, 24.08], [-7.61, -3.66, 22.86], [-1.39, 0.79, 22.84], [-3.47, 2.8, 22.89], [-5.09, 3.26, 20.59], [-4.47, 5.98, 20.58], [-2.15, 3.93, 20.66], [-6.74, 3.58, 33.32], [-5.61, 4.76, 32.29], [-6.28, 2.02, 32.3], [-5.54, -5.67, 32.3], [-7.19, -5.24, 30.05], [-6.5, -2.45, 30.05], [-4.43, -4.45, 30.06], [-6.04, -4.05, 28.83], [-5.58, -5.64, 27.58], [-4.88, -2.85, 27.58], [-7.65, -3.64, 27.59], [-4.41, -4.45, 25.32], [-7.89, 2.39, 25.33], [-5.12, 3.18, 25.33], [-6.73, 3.59, 24.1], [-5.58, 4.78, 22.88], [-6.28, 2.02, 22.87], [-5.55, -5.66, 22.87], [-7.11, -5.32, 20.59], [-6.28, -2.46, 20.52], [-4.35, -4.5, 20.55], [-5.35, -1.24, 33.32], [-4.22, -0.06, 32.29], [-4.89, -2.8, 32.3], [-6.93, -0.85, 32.3], [-8.58, -0.42, 30.05], [-7.89, 2.37, 30.05], [-5.82, 0.37, 30.06], [-7.43, 0.77, 28.83], [-6.97, -0.82, 27.58], [-6.28, 1.97, 27.58], [-9.04, 1.18, 27.59], [-5.81, 0.36, 25.3], [-6.49, -2.42, 25.3], [-3.74, -1.63, 25.31], [-5.35, -1.22, 24.06], [-4.22, 0.01, 22.85], [-4.83, -2.83, 22.86], [-6.95, -0.85, 22.77], [-8.69, -0.62, 20.49], [-8.03, 2.26, 20.66], [-5.9, 0.56, 20.52]], "relaxed_positions_A": [[-4.17, -4.01, 7.0], [-5.56, -3.21, 9.29], [-5.57, 4.82, 11.55], [-4.18, -3.98, 13.81], [-5.62, -3.15, 16.09], [-5.68, -4.71, 18.45], [-5.56, -1.6, 7.0], [-6.96, -0.8, 9.29], [-4.17, -2.41, 11.55], [-5.57, -1.58, 13.79], [-6.96, -0.74, 16.05], [-7.21, -2.3, 18.37], [-6.96, 0.81, 7.0], [-8.35, 1.61, 9.29], [-5.57, 0.0, 11.55], [-6.96, 0.84, 13.8], [-8.34, 1.72, 16.05], [-8.2, 0.25, 18.38], [-2.78, -1.6, 7.0], [-4.17, -0.8, 9.29], [-4.17, 7.23, 11.55], [-2.77, -1.59, 13.78], [-4.14, -0.8, 16.04], [-4.2, -2.51, 18.42], [-4.17, 0.81, 7.0], [-5.56, 1.61, 9.29], [-2.78, 0.0, 11.55], [-4.18, 0.82, 13.79], [-5.55, 1.63, 16.1], [-5.46, -0.15, 18.36], [-5.56, 3.22, 7.0], [-6.96, 4.02, 9.29], [-4.17, 2.41, 11.55], [-5.58, 3.24, 13.82], [-6.98, 4.1, 16.1], [-6.82, 2.54, 18.45], [-1.39, 0.81, 7.0], [-2.78, 1.61, 9.29], [0.0, 0.0, 11.55], [-1.4, 0.83, 13.78], [-2.79, 1.63, 16.07], [-2.72, -0.06, 18.46], [-2.78, 3.22, 7.0], [-4.17, 4.02, 9.29], [-1.39, 2.41, 11.55], [-2.81, 3.23, 13.79], [-4.19, 4.05, 16.1], [-4.16, 2.35, 18.46], [-4.17, 5.63, 7.0], [-5.56, 6.43, 9.29], [-2.78, 4.82, 11.55], [-4.17, 5.64, 13.82], [-5.55, 6.48, 16.09], [-5.58, 4.87, 18.46], [-8.35, 3.22, 7.0], [-6.96, -5.62, 9.29], [-6.96, 2.41, 11.55], [-8.35, 3.26, 13.79], [-6.99, -5.55, 16.07], [-6.89, -7.1, 18.47], [-6.96, -4.01, 7.0], [-1.39, 4.02, 9.29], [-5.57, -4.82, 11.55], [-6.97, -3.98, 13.79], [-1.46, 4.06, 16.05], [-1.49, 2.46, 18.47], [-8.35, -1.6, 7.0], [-2.78, 6.43, 9.29], [-6.96, -2.41, 11.55], [-8.36, -1.57, 13.8], [-2.76, 6.52, 16.1], [-2.93, 4.94, 18.44], [-2.78, 8.04, 7.0], [-1.39, -0.8, 9.29], [-8.35, 0.0, 11.55], [-2.78, 8.07, 13.79], [-1.37, -0.74, 16.07], [-4.09, 7.32, 18.46], [-3.27, 7.21, 33.34], [-9.1, 1.16, 32.32], [-2.81, 5.65, 32.32], [-2.07, -2.04, 32.32], [-3.72, -1.61, 30.08], [-3.03, 1.18, 30.08], [-0.96, -0.82, 30.08], [-2.57, -0.42, 28.85], [-2.11, -2.01, 27.61], [-1.42, 0.78, 27.61], [-4.18, -0.01, 27.61], [-0.93, -0.83, 25.35], [-4.42, 6.03, 25.36], [-8.61, -0.41, 25.35], [-3.27, 7.21, 24.1], [-9.07, 1.14, 22.82], [-2.83, 5.6, 22.86], [-2.1, -2.04, 22.84], [-3.71, -1.5, 20.59], [-3.04, 1.27, 20.58], [-1.0, -0.83, 20.59], [-1.88, 2.39, 33.34], [-7.7, -3.66, 32.32], [-1.42, 0.83, 32.32], [-3.46, 2.78, 32.32], [-5.12, 3.21, 30.08], [-4.42, 6.0, 30.08], [-2.35, 4.0, 30.08], [-3.96, 4.4, 28.85], [-3.51, 2.81, 27.61], [-2.81, 5.6, 27.61], [-5.57, 4.81, 27.61], [-2.33, 3.99, 25.34], [-3.03, 1.2, 25.34], [-7.22, -5.23, 25.35], [-1.86, 2.39, 24.09], [-7.66, -3.64, 22.83], [-1.42, 0.81, 22.81], [-3.48, 2.8, 22.85], [-5.17, 3.25, 20.61], [-4.42, 5.96, 20.61], [-2.25, 3.94, 20.59], [-6.75, 3.6, 33.34], [-5.62, 4.77, 32.32], [-6.29, 2.04, 32.32], [-5.55, -5.65, 32.32], [-7.2, -5.23, 30.08], [-6.51, -2.44, 30.08], [-4.44, -4.43, 30.08], [-6.05, -4.03, 28.85], [-5.59, -5.63, 27.61], [-4.9, -2.84, 27.61], [-7.66, -3.63, 27.61], [-4.43, -4.44, 25.36], [-7.91, 2.41, 25.36], [-5.14, 3.2, 25.36], [-6.75, 3.6, 24.12], [-5.59, 4.8, 22.89], [-6.29, 2.03, 22.86], [-5.55, -5.64, 22.83], [-7.14, -5.27, 20.58], [-6.34, -2.43, 20.59], [-4.35, -4.39, 20.6], [-5.36, -1.22, 33.34], [-4.23, -0.05, 32.32], [-4.9, -2.78, 32.32], [-6.94, -0.83, 32.32], [-8.59, -0.41, 30.08], [-7.9, 2.38, 30.08], [-5.83, 0.39, 30.08], [-7.44, 0.79, 28.85], [-6.98, -0.81, 27.61], [-6.29, 1.98, 27.61], [-9.05, 1.19, 27.61], [-5.81, 0.38, 25.34], [-6.51, -2.4, 25.35], [-3.75, -1.61, 25.35], [-5.35, -1.21, 24.09], [-4.22, -0.01, 22.82], [-4.86, -2.81, 22.86], [-6.96, -0.84, 22.82], [-8.65, -0.58, 20.58], [-8.01, 2.33, 20.59], [-5.93, 0.52, 20.59]], "largest_force_eV_per_A": 0.055}, "run_times": ["structure search with the learned potential PET-MAD and D3 (162 atoms): 280 s on 16 vCPUs (AMD EPYC).", "r²SCAN+rVV10 relaxation of a slab in our DFT code, 3 runs (78 to 162 atoms): 60 to 969 s each on 16 vCPUs (AMD EPYC).", "r²SCAN+rVV10 single point of a slab in our DFT code (162 atoms): 309 s on 60 vCPUs (Intel Xeon).", "r²SCAN+rVV10 single point of a slab in our DFT code, 2 runs (78 to 84 atoms): 112 to 149 s each on 16 vCPUs (AMD EPYC)."]}